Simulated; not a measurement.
{"compound": "Zn(acac)2(py)", "formula": "C15H19NO4Zn", "g_per_mol": 342.7, "ligands_with_charges_guessed_from_their_bond_lengths": {"acac": "CC(=O)C=C(C)[O-], bound by 2 O", "py": "c1ccncc1, bound by 1 N"}, "crystal": "The start is a measured structure (at 295 K, Brahma et al., 2011, doi:10.1107/S1600536811019854; COD 2230430). As it's used here, it's in P2_1/c and is made of molecules, with 4 C15H19NO4Zn in a primitive cell.", "method": "Plane-wave PAW DFT in VASP 6.6.1, at 520 eV, without spin–orbit coupling. rev-vdW-DF2 relaxed the crystal, with its cell and in its starting symmetry unless a mode at Γ proved clearly unstable, and the free molecule. r²SCAN-D4, r²SCAN+rVV10 and, in all but the dearest crystals, PBE0-D4 are single points on those structures. The compound is taken to stay this crystal and to evaporate whole: melting, other crystal forms, the loss of a ligand and decomposition weren't calculated, so a value doesn't show that it can be sublimed. Each molecule is in a cube that keeps it over 9 Å from its images, with a dipole correction. The crystal's k-mesh is 2×2×1 for its energies, in a primitive cell of 8.1×7.7×27.0 Å, and repeats over at least 10.5 Å for its relaxation. PBE0's exact exchange is cut off at 7 Å in both phases. No larger or smaller molecule was tried in the vapour. Its vibrations weren't calculated, so it has no vapour pressure, and the crystal's stability is untested.", "known_errors": ["In a check against measurements, rev-vdW-DF2 met our marks for enthalpies and temperatures, but missed our mark for changes between like compounds. They're mostly halides, carbonyls, cyclopentadienyls and β-diketonates, with no amide or alkoxide. Some vibrations, single points and gases' shapes were redone after its first scores.", "On 69 measured crystals the enthalpy's mean error was 13% in rev-vdW-DF2, 13% in r²SCAN-D4, 19% in r²SCAN+rVV10 and 11% in PBE0-D4, with biases of +8%, +3%, +17% and +3%. Part of that is the measurements', as two of one compound differ by 13% on average, in the 39 that have several. In rev-vdW-DF2 the change between 92 like pairs was off by 14 kJ/mol (81% of its mean size), with the right sign in 40 of the 53 changes of 10 kJ/mol or more.", "On 29, the kelvins at which a measured pressure is reached were off by 8%, 12%, 8% and 12%, in that order of methods, and the pressures by a mean 1.0, 1.6, 1.0 and 1.7 powers of ten. For the 16 metal-organics, hypothetical packings included, log10 of the calculated pressure over the measured one averaged +1.2, +1.9, +0.1 and +2.4, and 9 M(acac)3's entropies of sublimation were 12 to 20% too high, which r²SCAN+rVV10's high enthalpies offset.", "Hypothetical packings were off by 24% in 25 enthalpies and 15% in 6 temperatures, in rev-vdW-DF2. The worst temperature, ZrBr4's, was off by -44%.", "A second DFT program, our DFT code, repeated 44 early crystals' static energies on the same structures. It differed by a mean 1.5% in r²SCAN+rVV10, but was always lower in rev-vdW-DF2: by 4 to 7% for compounds with carbon, and by up to 18% for halides.", "In small crystals, 680 eV (six tested) or finer grids (five) moved the static energies by 0.6% at most. Another 3 Å on the least vacuum and the mesh's least repeat (eleven) moved them by up to 0.3%, or 2% in SbI3. A larger cell for the vibrations moved six crystals' entropies by up to 1.6%, and their lowest optical modes by up to 7%, but in 39 whose first cell had forces of over 0.04 eV/Å it moved the entropy by up to 6%, and in 17 of those a low mode by 10 to 58%. ", "For a random 30 early molecules of over 35 atoms, a longer search of the gas's shapes, from another seed, gained at most 0.6 kJ/mol (0.3% of the static energy). "], "spin": {"net_unpaired_electrons": "0", "about": "No other spin of the crystal's own molecule was calculated."}, "sublimation": [{"change": "Zn(acac)2(py), crystal → Zn(acac)2(py), gas", "static_energy_kJ_per_mol": {"rev-vdW-DF2": 157.6, "r²SCAN-D4": 152.9, "r²SCAN+rVV10": 169.5, "PBE0-D4": 143.1, "range": "26.4 kJ/mol, 17% of their mean size"}, "enthalpy_at_298_K_kJ_per_mol_guessed_as_2RT_less": {"rev-vdW-DF2": 152.6, "r²SCAN-D4": 148.0, "r²SCAN+rVV10": 164.5, "PBE0-D4": 138.2, "range": "26.3 kJ/mol, 17% of their mean size"}}], "parts_of_the_first_static_energy_kJ_per_mol": {"parting_the_rigid_molecules_in_rev-vdW-DF2": 170.1, "their_relaxing_in_the_gas_in_rev-vdW-DF2": -12.5, "the_D4_term_of_r²SCAN-D4": 83.8, "the_D4_term_of_PBE0-D4": 144.5}, "in_rev-vdW-DF2": {"mean_bonds_Å": {"measured": {"Zn–O": 2.021, "Zn–N": 2.068}, "relaxed_crystal": {"Zn–O": 2.046, "Zn–N": 2.052}, "gas": {"Zn–O": 2.036, "Zn–N": 2.1}}, "crystal": {"density_g_per_cm3": 1.531, "short_contacts_between_molecules_Å": {"O···H": 2.26, "C···H": 2.79, "N···H": 2.69, "Zn···C": 3.88}, "space_group": "P2_1/c", "hall_symbol": "-P 2ybc", "cell_Å_and_degrees": [8.054, 27.045, 7.705, 90.0, 117.648, 90.0], "fractional_sites": "Zn 0.4227 0.1307 0.7569; O 0.5491 0.1751 0.6376; O 0.3980 0.0765 0.5630; O 0.2135 0.0919 0.7867; O 0.3305 0.1926 0.8295; N 0.6495 0.1060 0.0058; C 0.9529 0.0662 0.3310; C 0.9479 0.1165 0.2872; C 0.8032 0.0361 0.2090; C 0.4632 0.1273 0.3470; C 0.0457 0.1620 0.8144; C 0.7939 0.1351 0.1232; C 0.6546 0.0576 0.0477; C 0.5365 0.1695 0.4661; C 0.4068 0.0834 0.4018; C 0.0702 0.1112 0.7924; C 0.1748 0.1994 0.8349; C 0.6096 0.2115 0.3921; C 0.3552 0.0395 0.2662; C 0.9189 0.0758 0.7758; C 0.1333 0.2521 0.8655; H 0.0745 0.0516 0.4590; H 0.0629 0.1411 0.3789; H 0.8011 0.9964 0.2357; H 0.4575 0.1280 0.2028; H 0.9158 0.1730 0.8154; H 0.7834 0.1741 0.0815; H 0.5344 0.0360 0.9452; H 0.5444 0.2465 0.4019; H 0.5812 0.2061 0.2394; H 0.7625 0.2145 0.4862; H 0.4643 0.0107 0.3314; H 0.3390 0.0496 0.1211; H 0.2239 0.0230 0.2505; H 0.8866 0.0499 0.6537; H 0.7896 0.0948 0.7518; H 0.9703 0.0536 0.9113; H 0.2435 0.2655 0.0080; H 0.9955 0.2560 0.8615; H 0.1391 0.2759 0.7518"}, "gas": {"Zn(acac)2(py)": {"search": "The learned potential OrbMol-v2 relaxed 16 shaken starts, with any groups turned, and no other isomer tried. DFT relaxed the shape that it has in the crystal's start, and the potential's lowest. They ended within 0.3 kJ/mol.", "ligand_atoms_at_bonding_distance": "Zn has 1 N and 4 O", "dipole_D": 3.82, "structure_Å": "Zn -0.058 -0.081 -0.067; O -1.144 1.439 -0.973; O 0.673 -0.623 -1.843; O 1.022 -1.608 0.834; O -1.759 -0.885 0.600; N 0.961 1.336 1.100; C 2.314 3.215 2.648; C 1.177 3.575 1.927; C 2.761 1.897 2.580; C -0.789 0.690 -3.214; C -0.866 -2.989 1.320; C 0.530 2.610 1.160; C 2.057 0.984 1.800; C -1.397 1.490 -2.226; C 0.204 -0.281 -2.986; C 0.513 -2.718 1.214; C -1.904 -2.081 1.040; C -2.432 2.510 -2.643; C 0.802 -1.012 -4.166; C 1.504 -3.801 1.580; C -3.336 -2.509 1.267; H 2.844 3.952 3.255; H 0.789 4.594 1.951; H 3.647 1.570 3.125; H -1.098 0.852 -4.247; H -1.153 -3.981 1.670; H -0.356 2.832 0.563; H 2.348 -0.064 1.717; H -3.381 2.287 -2.131; H -2.600 2.528 -3.728; H -2.113 3.510 -2.310; H 1.893 -0.866 -4.165; H 0.390 -0.676 -5.126; H 0.624 -2.092 -4.050; H 2.135 -4.018 0.705; H 1.018 -4.726 1.917; H 2.171 -3.431 2.375; H -3.816 -1.806 1.965; H -3.417 -3.529 1.663; H -3.887 -2.442 0.316"}}}, "run_times": ["r²SCAN single point on a molecule, to choose its spin, in VASP (40 atoms): 67 s on 16 vCPUs (AMD EPYC).", "rev-vdW-DF2 relaxation of a crystal and its cell in VASP (160 atoms): 4,028 s on 16 vCPUs (AMD EPYC).", "single points on a crystal, up to r²SCAN+rVV10, in VASP (160 atoms): 1,082 s on 16 vCPUs (AMD EPYC).", "single points on a crystal, up to PBE0, in VASP (160 atoms): 7,698 s on 32 vCPUs (AMD EPYC).", "rev-vdW-DF2 single point on a molecule in its crystal's shape, in VASP (40 atoms): 202 s on 16 vCPUs (AMD EPYC).", "a search of a molecule's shapes, with the learned potential OrbMol-v2 (40 atoms): 50 s on 8 vCPUs (Intel Xeon).", "rev-vdW-DF2 relaxation of a molecule in VASP, 2 runs (40 atoms): 808 to 1,984 s each on 16 vCPUs (AMD EPYC, Intel Xeon).", "single points on a molecule, up to r²SCAN+rVV10, in VASP (40 atoms): 892 s on 16 vCPUs (AMD EPYC).", "single points on a molecule, up to PBE0, in VASP (40 atoms): 445 s on 16 vCPUs (AMD EPYC)."]}